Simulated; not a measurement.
{"material": "amorphous Si₀.₇Al₀.₃O₁.₈₅ on GaAs", "family": "amorphous insulators on silicon, germanium and other cubic channels", "design": {"channel": "GaAs", "host": "Si", "guest": "Al", "share": 0.3, "nitrogen": 0}, "what": "one cell of amorphous Si₀.₇Al₀.₃O₁.₈₅", "formula": "Al12O74Si28", "method": "Quenched from the melt with the learned potential PET-MAD, which also gave the vibrations, and relaxed with its cell in r²SCAN (our DFT code). The gap with vibrations is from one snapshot, so its difference from the gap at rest is noisy. A gap is at Γ. It passes over one filled level for every 20 anions, and up to as many empty ones that are spread over fewer than ten atoms. The optical permittivity is from r²SCAN in VASP.", "check_against_measurements": {"summary": "This method failed its check, against internal photoemission from one group on 12 channels and photoemission from seven groups on silicon. Between channels, a change in the insulator's conduction edge over the channel's valence edge was 0.68 eV off (root mean square), where 0.5 was allowed and predicting no change gives 0.70. A change of insulator was 0.69 eV off for electrons, against 0.64, and 0.87 for holes, against 0.92. Without silica, both were about twice as far off as predicting no change. Against internal photoemission, the conduction edges of insulators other than silica lay 0.5 eV too low on silicon, on average, and 0.5 eV too high on germanium. Barriers for holes were 0.7 eV too high on average, and Al₂O₃'s and HfO₂'s on silicon 0.9 to 2.3 eV too high. Nine of the alloy channels weren't compared, SiGe among them. The channel's gap, which the barrier for electrons subtracts, is unchecked, as are the density, the permittivity and the bonds.", "properties": {}}, "caveats": ["By our own rule, a cell is partly crystallised if its cations' strongest Bragg peak is over half a perfect crystal's. Glassy ones have 0.15 to 0.4 of it, and some lie between.", "The hybrid's gaps of these glasses can miss those of real films by about 2 eV either way. Silica's is 9.9 eV against a measured 8.9 (Afanas'ev and Stesmans, 2000)."], "quench_ps": 13.8, "partly_crystallised": false, "density_g_cm3": 2.145, "optical_permittivity_zz": 2.097, "gap_ev": {"r2scan": 5.02, "hse06": 6.097, "dielectric_dependent_pbe0": 9.2, "dielectric_dependent_pbe0_with_vibrations": 9.013}, "cations": {"Al": {"anions_around": 4.083, "median_bond_angstrom": 1.751}, "Si": {"anions_around": 4.0, "median_bond_angstrom": 1.62}}, "largest_force_left_ev_angstrom": 0.018, "structure_from_learned_potential": {"lattice_angstrom": [[12.063, 0.0, 0.0], [0.0, 12.063, 0.0], [0.0, 0.0, 12.063]], "sites_fractional": [["Al", 0.7, 0.6112, 0.6583], ["O", 0.5789, 0.0212, 0.9936], ["O", 0.7292, 0.6266, 0.5205], ["O", 0.4513, 0.2941, 0.6482], ["O", 0.5598, 0.6184, 0.695], ["O", 0.1936, 0.66, 0.8849], ["Al", 0.8876, 0.4866, 0.9812], ["Al", 0.9345, 0.2172, 0.1533], ["O", 0.4587, 0.7162, 0.8716], ["Si", 0.9685, 0.0132, 0.3089], ["O", 0.8144, 0.2913, 0.14], ["O", 0.2142, 0.2938, 0.5726], ["Si", 0.9852, 0.4501, 0.2223], ["Si", 0.4577, 0.0567, 0.947], ["O", 0.188, 0.1012, 0.4639], ["O", 0.7486, 0.5005, 0.7428], ["O", 0.4126, 0.5185, 0.0446], ["Si", 0.2598, 0.0682, 0.0971], ["O", 0.6249, 0.1314, 0.69], ["O", 0.5627, 0.7563, 0.2115], ["Si", 0.34, 0.4983, 0.1621], ["Al", 0.8676, 0.7281, 0.8391], ["O", 0.9596, 0.1533, 0.2875], ["O", 0.9082, 0.4813, 0.1213], ["Al", 0.529, 0.2243, 0.7468], ["Si", 0.2871, 0.8271, 0.6285], ["O", 0.8853, 0.6178, 0.927], ["O", 0.7702, 0.0186, 0.0853], ["O", 0.0164, 0.7177, 0.8093], ["O", 0.1467, 0.2809, 0.356], ["O", 0.6804, 0.2049, 0.0026], ["O", 0.6143, 0.3273, 0.8089], ["O", 0.1725, 0.0674, 0.9966], ["O", 0.3561, 0.2519, 0.426], ["Si", 0.1685, 0.257, 0.6983], ["Si", 0.6798, 0.4349, 0.834], ["O", 0.4303, 0.502, 0.2582], ["O", 0.3841, 0.5305, 0.813], ["O", 0.024, 0.0755, 0.844], ["Si", 0.2323, 0.2254, 0.4559], ["Si", 0.1294, 0.6419, 0.1675], ["O", 0.5465, 0.5976, 0.4124], ["Si", 0.1701, 0.8912, 0.2439], ["O", 0.2141, 0.1371, 0.7324], ["O", 0.3596, 0.794, 0.5284], ["O", 0.0544, 0.3266, 0.1729], ["Si", 0.715, 0.3186, 0.0562], ["Al", 0.3964, 0.3466, 0.5328], ["O", 0.842, 0.1479, 0.6786], ["O", 0.7652, 0.8049, 0.1518], ["Al", 0.5645, 0.5177, 0.0454], ["Si", 0.6825, 0.7006, 0.1828], ["Si", 0.1309, 0.3806, 0.8993], ["Si", 0.7202, 0.8537, 0.7704], ["O", 0.9554, 0.2086, 0.5019], ["Si", 0.4595, 0.8449, 0.8245], ["O", 0.8499, 0.9652, 0.28], ["O", 0.3392, 0.6647, 0.3561], ["Si", 0.6999, 0.074, 0.9844], ["Si", 0.6615, 0.6658, 0.4135], ["Al", 0.127, 0.0208, 0.7585], ["O", 0.2546, 0.5992, 0.1413], ["Si", 0.1482, 0.7584, 0.7949], ["O", 0.1944, 0.9269, 0.5959], ["O", 0.7687, 0.4039, 0.9458], ["O", 0.6382, 0.9545, 0.2537], ["O", 0.2691, 0.3843, 0.1863], ["O", 0.1886, 0.3624, 0.779], ["O", 0.4132, 0.9327, 0.9131], ["O", 0.7667, 0.728, 0.7248], ["O", 0.938, 0.3916, 0.332], ["O", 0.7281, 0.6414, 0.2965], ["O", 0.3808, 0.0965, 0.0516], ["O", 0.3842, 0.4752, 0.4751], ["O", 0.1534, 0.8885, 0.815], ["O", 0.6116, 0.3907, 0.0921], ["Si", 0.9603, 0.1656, 0.627], ["O", 0.2173, 0.1693, 0.1813], ["O", 0.5881, 0.5284, 0.8928], ["Si", 0.1157, 0.0014, 0.5155], ["Si", 0.7378, 0.0785, 0.7279], ["O", 0.2177, 0.45, 0.9706], ["O", 0.0117, 0.9793, 0.4322], ["O", 0.7537, 0.9502, 0.6846], ["O", 0.7991, 0.8471, 0.8793], ["O", 0.3728, 0.8617, 0.7245], ["O", 0.0396, 0.0485, 0.6257], ["O", 0.9683, 0.129, 0.0516], ["O", 0.2583, 0.9498, 0.1603], ["O", 0.0609, 0.968, 0.2259], ["O", 0.6606, 0.615, 0.0846], ["O", 0.0926, 0.2638, 0.9472], ["Al", 0.3388, 0.8056, 0.3896], ["Si", 0.0606, 0.1311, 0.957], ["O", 0.4612, 0.1479, 0.8521], ["O", 0.0746, 0.546, 0.2487], ["O", 0.1387, 0.7643, 0.2161], ["O", 0.2151, 0.8864, 0.3693], ["Si", 0.1823, 0.2908, 0.2176], ["O", 0.7528, 0.0676, 0.8624], ["Si", 0.4955, 0.6005, 0.8073], ["Al", 0.3035, 0.5564, 0.9279], ["Si", 0.5631, 0.8544, 0.3064], ["Al", 0.0458, 0.617, 0.922], ["O", 0.0202, 0.4656, 0.9041], ["O", 0.5882, 0.8613, 0.7891], ["O", 0.4402, 0.8892, 0.3324], ["O", 0.0334, 0.2557, 0.6924], ["Al", 0.9897, 0.268, 0.3815], ["O", 0.6313, 0.7988, 0.4113], ["O", 0.0575, 0.6476, 0.0585], ["Si", 0.4216, 0.5639, 0.3821], ["Si", 0.754, 0.9343, 0.189], ["O", 0.2051, 0.7302, 0.6778]]}, "structure_after_r2scan": {"lattice_angstrom": [[12.009, 0.277, -0.106], [0.277, 11.945, 0.543], [-0.106, 0.543, 12.414]], "sites_fractional": [["Al", 0.6996, 0.6249, 0.6621], ["O", 0.5883, 0.0143, 0.9775], ["O", 0.7279, 0.6165, 0.5286], ["O", 0.4345, 0.304, 0.6573], ["O", 0.5608, 0.6361, 0.7023], ["O", 0.1928, 0.6526, 0.894], ["Al", 0.8902, 0.4783, 0.964], ["Al", 0.9487, 0.2098, 0.1494], ["O", 0.462, 0.7324, 0.8679], ["Si", 0.9664, 0.0041, 0.3147], ["O", 0.8221, 0.278, 0.1326], ["O", 0.2124, 0.2969, 0.5647], ["Si", 0.9885, 0.4418, 0.2055], ["Si", 0.4609, 0.059, 0.945], ["O", 0.177, 0.1015, 0.4786], ["O", 0.7518, 0.5122, 0.7542], ["O", 0.4133, 0.5145, 0.0474], ["Si", 0.2697, 0.0605, 0.0992], ["O", 0.6235, 0.1553, 0.7127], ["O", 0.5561, 0.7648, 0.2184], ["Si", 0.344, 0.4937, 0.1639], ["Al", 0.8663, 0.734, 0.8293], ["O", 0.9644, 0.1459, 0.2868], ["O", 0.9148, 0.4724, 0.1002], ["Al", 0.5212, 0.2458, 0.76], ["Si", 0.2866, 0.8189, 0.6273], ["O", 0.8836, 0.618, 0.9194], ["O", 0.7733, 0.0134, 0.0883], ["O", 0.017, 0.7271, 0.8087], ["O", 0.1521, 0.2713, 0.349], ["O", 0.6734, 0.2035, 0.0063], ["O", 0.6005, 0.3515, 0.8119], ["O", 0.188, 0.0771, 0.9945], ["O", 0.3588, 0.237, 0.4406], ["Si", 0.166, 0.2616, 0.6903], ["Si", 0.6765, 0.4462, 0.84], ["O", 0.4339, 0.5028, 0.2576], ["O", 0.3903, 0.5441, 0.8203], ["O", 0.0263, 0.0754, 0.8535], ["Si", 0.2318, 0.2199, 0.4599], ["Si", 0.1247, 0.6408, 0.1602], ["O", 0.5487, 0.5777, 0.4193], ["Si", 0.1681, 0.8776, 0.2451], ["O", 0.211, 0.1364, 0.7307], ["O", 0.3562, 0.775, 0.5342], ["O", 0.0643, 0.3184, 0.1659], ["Si", 0.7176, 0.3116, 0.0546], ["Al", 0.3824, 0.3403, 0.5343], ["O", 0.8402, 0.1687, 0.6804], ["O", 0.7621, 0.8007, 0.1664], ["Al", 0.5669, 0.5235, 0.05], ["Si", 0.674, 0.7003, 0.1927], ["Si", 0.1345, 0.3781, 0.8879], ["Si", 0.7142, 0.8665, 0.7621], ["O", 0.9507, 0.2081, 0.4956], ["Si", 0.4562, 0.8616, 0.8102], ["O", 0.848, 0.959, 0.2864], ["O", 0.3507, 0.671, 0.3487], ["Si", 0.7046, 0.0742, 0.984], ["Si", 0.6588, 0.6509, 0.4185], ["Al", 0.1247, 0.025, 0.7686], ["O", 0.2497, 0.5921, 0.1345], ["Si", 0.1519, 0.7567, 0.7998], ["O", 0.1833, 0.9096, 0.5878], ["O", 0.7699, 0.3978, 0.9433], ["O", 0.6368, 0.9558, 0.2548], ["O", 0.2801, 0.3756, 0.19], ["O", 0.1825, 0.362, 0.7679], ["O", 0.4132, 0.9495, 0.8921], ["O", 0.7661, 0.7451, 0.7136], ["O", 0.9368, 0.3821, 0.3119], ["O", 0.7214, 0.6294, 0.3048], ["O", 0.3942, 0.0742, 0.0575], ["O", 0.3714, 0.4671, 0.4613], ["O", 0.1601, 0.8864, 0.815], ["O", 0.62, 0.3909, 0.0924], ["Si", 0.9558, 0.1748, 0.6227], ["O", 0.2321, 0.1604, 0.1803], ["O", 0.5936, 0.5427, 0.9016], ["Si", 0.1012, 0.0024, 0.5276], ["Si", 0.7421, 0.0985, 0.74], ["O", 0.2295, 0.427, 0.9587], ["O", 0.0059, 0.9778, 0.4409], ["O", 0.7559, 0.9753, 0.6916], ["O", 0.7876, 0.8447, 0.8728], ["O", 0.3686, 0.8741, 0.7102], ["O", 0.0331, 0.0489, 0.6351], ["O", 0.9824, 0.1206, 0.0574], ["O", 0.2531, 0.938, 0.1601], ["O", 0.0558, 0.9587, 0.2348], ["O", 0.6476, 0.623, 0.0977], ["O", 0.0794, 0.266, 0.9356], ["Al", 0.3445, 0.8028, 0.3964], ["Si", 0.0651, 0.1305, 0.9585], ["O", 0.4544, 0.1709, 0.8663], ["O", 0.0719, 0.5361, 0.2353], ["O", 0.1338, 0.7547, 0.2158], ["O", 0.2147, 0.8706, 0.3654], ["Si", 0.1933, 0.2807, 0.2158], ["O", 0.7692, 0.0813, 0.8705], ["Si", 0.4973, 0.6171, 0.8124], ["Al", 0.3064, 0.5438, 0.9301], ["Si", 0.5599, 0.8568, 0.3091], ["Al", 0.0428, 0.6204, 0.9258], ["O", 0.0276, 0.4724, 0.8973], ["O", 0.5817, 0.8791, 0.7682], ["O", 0.4397, 0.8968, 0.3425], ["O", 0.0311, 0.2632, 0.676], ["Al", 0.9901, 0.2571, 0.3723], ["O", 0.6272, 0.7863, 0.412], ["O", 0.0517, 0.6612, 0.0529], ["Si", 0.4242, 0.5582, 0.3769], ["Si", 0.754, 0.9306, 0.1963], ["O", 0.2155, 0.7227, 0.6942]]}, "run_times": ["r²SCAN and HSE06 on the channel's crystal in our DFT code (8 atoms): 46 s on 16 vCPUs (Intel Xeon).", "melt, quench and vibrations of the glass with PET-MAD, 6 runs (114 atoms): 998 to 3,211 s each on 4 vCPUs (AMD EPYC, Intel Xeon).", "r²SCAN relaxation of the glass in our DFT code, 6 runs (114 atoms): 89 to 119 s each on 16 vCPUs (AMD EPYC).", "levels of the glass in our DFT code, once with HSE06 and twice with dielectric-dependent PBE0, 6 runs (114 atoms): 182 to 553 s each on 16 vCPUs (AMD EPYC).", "melt and quench of the insulator on the channel with PET-MAD, 10 runs (251 atoms): 594 to 1,567 s each on 16 vCPUs (AMD EPYC, Intel Xeon).", "r²SCAN relaxation of the stack in our DFT code, 10 runs (251 atoms): 137 to 491 s each on 16 vCPUs (AMD EPYC, Intel Xeon)."]}